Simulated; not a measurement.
{"formula": "Y2Ti2O7", "space_group": "Fd-3m", "property": "a calculation that gave no result", "of": "the paramagnet's gap, local moments and mass enhancement, from its d electrons' repulsion", "method": {"name": "DFT+DMFT, starting from the crystal as relaxed in r²SCAN", "program": "Quantum ESPRESSO 7.5", "settings": {"double_counting": "following", "kelvin": 600, "anion_u": true}, "in_general": "Dynamical mean-field theory solves open d shells' density–density repulsion by quantum Monte Carlo, without magnetic order, spin–orbit coupling or correlations between atoms. It starts from DFT, with a fixed U lowering anions' p levels. U is from linear response (±0.5 eV), and J 70% of the atom's. Gaps are mostly within 1 eV of measurement (Fe₂O₃'s is nearly doubled), γ within about threefold. Some Mott insulators stay metallic. Its bands are r²SCAN's, or PBEsol's if that loop fails, lets a d count run away or loses a high spin. In our tests its gaps on r²SCAN's and PBEsol's bands differed by up to about 0.8 eV, either way. On r²SCAN's its γ was lower in 9 of 10 metals, typically by 15%, and so further below measurement in 8. On r²SCAN's bands over a third of the high-spin oxides of Mn, Fe and Co didn't settle, and so got no values. On PBEsol's, the fluoride MnF₂'s gap is 2 to 4 eV too narrow. Quantum ESPRESSO gives the bands and U. TRIQS gives the orbitals and lattice sums, and w2dynamics the Monte Carlo, which TRIQS repeats. Our own scripts run the loop, fit the self-energy, and derive gaps, masses and γ."}, "notes": ["Its times may leave out other runs that it had begun."], "structure": {"origin_choice": 2, "cell": {"a": 10.095}, "sites": [["Y", "16c", 0, 0, 0], ["Ti", "16d", 0.5, 0.5, 0.5], ["O", "8a", 0.125, 0.125, 0.125], ["O", "48f", 0.4204, 0.125, 0.125]], "relaxed_in": "r²SCAN", "starting_structure": "a measured one from the Crystallography Open Database"}, "notes_on_the_results": {"notes": ["In PBEsol without spin, the d shell of Ti has under 0.25 states in the nearest 1.5 eV of the filled bands or of the empty ones. That is this method's cut-off, so it finds no open shell to correlate."]}, "run_times": {"this_calculation": ["Quantum ESPRESSO, PBEsol ground state with its orbital projections (22 atoms): 19 s on 16 vCPUs (AMD EPYC)."]}}